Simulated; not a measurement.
{"material": "amorphous Ta₇₁Ni₁₈Ti₁₁", "nominal_atomic_percent": {"Ni": 18.0, "Ta": 71.0, "Ti": 11.0}, "how_its_cells_were_made": "The learned potential PET-MAD-S 1.6 cooled 6 melts of about 100 atoms (starting temperature 2600 to 2700 K) at 20 to 21 K/ps, with its pressure corrected to DFT's, to 45% of their starting temperature, and then to 300 K in a few ps. VASP, in r²SCAN at one k-point, without spin, then relaxed each glass's atoms and volume at 0 K. So fast a quench leaves more disorder than a real glass has, and the composition may really crystallise or unmix.", "cells": 6, "density": {"method": "The volume that VASP's r²SCAN gave after the learned potential's quench.", "known_error": "Against 31 measured amorphous metals it was 3% high on average, and its root-mean-square error in a change was 9%.", "g_per_cm3": 14.2}, "resistivity": {"method": "Calculated by the Kubo–Greenwood formula, in r²SCAN without spin, by our plane-wave PAW DFT code, at 500 eV on a shifted 3×3×3 mesh. The formula's delta function is broadened to a half-width of 0.1 eV at 1/e of its height. The cells' conductivities are averaged over the axes and then over the cells. The structure is VASP's relaxed one, with no thermal motion, so the temperature enters only by the Fermi function. Spin–orbit coupling, localisation beyond the cell, and a real sample's impurities, voids and surfaces are left out.", "known_error": "It narrowly missed our bar on 93 measured amorphous metals with under 40% of Mn, Fe and Co. It was about 10% low on average, and the root-mean-square error of the logarithm was 26% (32% among films), against 53% for one constant. By a split made afterwards, the 71 that are based on transition metals give 21% against 28%, with 83% of clearly different pairs in the right order, where our bar is 85%. All ten that measure over 300 µΩ cm came out at 0.4 to 0.7 of that. Only one of the 93 held nitrogen, and none was a boride or phosphide of an early transition metal.", "numerical_tests": "In tests on other cells, a 4×4×4 mesh moved seven resistivities by −2 to +7%. In PBEsol, 200 atoms moved three glasses' by about 1%, and raised a better conductor's by 19%. Our own sum on VASP's matrix elements agreed within 3% in three cells, in r²SCAN and PBEsol.", "cautions": ["Some of these results are doubtful; see the notes after them."], "at_300_k_microohm_cm": 152.0, "its_standard_error_over_the_cells": 4.0, "by_cell_microohm_cm": {"1": 138.0, "2": 145.0, "3": 149.0, "4": 156.0, "5": 166.0, "6": 158.0}, "at_other_broadenings_microohm_cm": {"0.05 eV": 155.0, "0.2 eV": 148.0, "0.4 eV": 143.0}, "notes_on_the_results": {"cautions": ["In cells 4, 5 and 6, the program found no broadening at which the conductivity is level at 300 K.", "Among the checked alloys that were calculated at 100 to 200 µΩ cm, one constant did as well as this method (22%), so a small difference from another such alloy may not be real."]}}, "thermal_conductivity": {"method": "The electrons' part is from the same Kubo–Greenwood sums, in r²SCAN without spin, by our plane-wave PAW DFT code. The vibrations' part is by the harmonic theory of Allen and Feldman, in r²SCAN without spin, by our plane-wave PAW DFT code. That relaxed the atoms of cells 1 and 2 again, and found the force constants by perturbation theory, at 500 eV and Γ with the levels smeared by 0.2 eV. They were interpolated to 4×4×4 wavevectors, and the theory's delta function was given a standard deviation of 0.44 meV. The structure is frozen at every temperature. Anharmonicity and the long free paths of sound waves are left out.", "known_error": "It failed our check on 17 totals from laboratories, with a root-mean-square error of the logarithm of 44%, against 42% for a guess from one resistivity for all. Without one paper's three Fe–Sn films, whose values are indirect, those are 27 and 39%. By a split made afterwards, the seven non-magnetic ones, all bulk glasses of Zr or Pd, give 9 and 15%, but are too few to judge by. The electrons' part has the resistivity's error. In five non-magnetic glasses the vibrations' part was 0.4 to 0.8 of what the measured total leaves after the Wiedemann–Franz law. Only room temperature was compared.", "total_at_300_k_w_per_m_k": 5.33, "electrons_part_at_300_k_w_per_m_k": 4.84, "their_lorenz_number_v2_per_k2": 2.45e-08, "vibrations_part_at_300_k_w_per_m_k": 0.49, "total_by_temperature_w_per_m_k": {"100 K": 2.03, "150 K": 2.87, "200 K": 3.69, "250 K": 4.51, "300 K": 5.33, "400 K": 7.0, "500 K": 8.68, "600 K": 10.4}}, "thermopower": {"method": "The same Kubo–Greenwood sums, in r²SCAN without spin, by our plane-wave PAW DFT code.", "known_error": "It isn't converged in the mesh or the broadening, and halving or doubling that flipped its sign in about a third of 270 alloys. In three papers' nine glasses, eight of them based on Ca or Ga, its sign was right, and its root-mean-square error was 4 µV/K, against 6 for guessing zero. It didn't follow their changes with composition.", "at_300_k_microvolt_per_k": 3.5, "its_standard_error_over_the_cells": 2.0, "at_other_broadenings_microvolt_per_k": {"0.05 eV": 6.3, "0.2 eV": 2.1}}, "density_of_states": {"method": "Our sums over the same levels, in r²SCAN without spin, by our plane-wave PAW DFT code, each broadened by exp(−x²/s²) with s = 0.15 eV, and counting both spins.", "known_error": "It wasn't checked against measurements. A measured Sommerfeld coefficient is larger than the bare one, by the electrons' coupling to vibrations and spins.", "at_the_fermi_level_per_ev_and_atom": 0.87, "bare_sommerfeld_coefficient_mj_per_k2_and_mole_of_atoms": 2.1, "by_depth_below_the_fermi_level_per_ev_and_atom": {"0.5 eV": 1.07, "1 eV": 1.22, "1.5 eV": 1.31, "2 eV": 1.29, "2.5 eV": 1.37, "3 eV": 1.26, "3.5 eV": 0.95, "4 eV": 0.94, "4.5 eV": 0.69, "5 eV": 0.32, "5.5 eV": 0.24, "6 eV": 0.13, "6.5 eV": 0.13, "7 eV": 0.1, "7.5 eV": 0.07, "8 eV": 0.06}}, "thermodynamics": {"method": "Our harmonic sums over the modes of cells 1 and 2, in r²SCAN without spin, by our plane-wave PAW DFT code, at constant volume and with no part for electrons or spins.", "known_error": "They weren't checked against measurements. They leave out anharmonicity, expansion, the glass transition and the configurational entropy.", "heat_capacity_j_per_g_k": {"100 K": 0.122, "150 K": 0.146, "200 K": 0.157, "250 K": 0.162, "300 K": 0.165, "400 K": 0.169, "500 K": 0.17, "600 K": 0.171}, "vibrational_entropy_at_300_k_j_per_k_and_mole_of_atoms": 38.0, "zero_point_energy_mev_per_atom": 26.3}, "run_times": ["r²SCAN ground state and Kubo–Greenwood sums in our DFT code, 6 runs (99 to 101 atoms): 380 to 429 s each on 16 vCPUs (AMD EPYC).", "r²SCAN relaxation, perturbation theory and Allen–Feldman sums in our DFT code, 2 runs (99 to 101 atoms): 872 to 938 s each on 16 vCPUs (AMD EPYC)."]}